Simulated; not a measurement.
{"formula": "Sb2SeBr", "space_group": "R-3m", "property": "Mössbauer parameters", "of": {"nucleus": "121Sb"}, "method": {"name": "r²SCAN+rVV10", "program": "dft", "known_error": "In our tests its isomer shifts missed 16 measured ones by 0.5 mm/s on average, and its quadrupole couplings missed 83 measured ones of various elements, three of them Sb's, by 10% in the median."}, "notes": ["The parameters are for atoms at rest. Velocities are for the γ ray of 37.13 keV. The coupling is eQVzz, for the ground level's tabulated quadrupole moment Q of −543 mb (Stone, IAEA, INDC(NDS)-0833, 2021). A site's number counts its element's sites in the structure's order.", "The isomer shift is against InSb, from the density at the nucleus by a straight line that is fitted to the measured shifts of 16 sites. In our tests that line put InSb itself at +0.47 mm/s, and not at zero. How well it ranks similar crystals hasn't been tested.", "Spin–orbit coupling is left out, which can move the gradients at and beside Sb. In our tests it moved some heavy elements' by next to nothing, and Bi's in Bi₂Se₃ by over half.", "The remaining notes are on the crystal's structure and ground state.", "With spin–orbit coupling a gap in r²SCAN+rVV10 is usually too narrow, so it needn't be nearer the real one than the gap without."], "caution": "The crystal's structure or ground state is in some doubt; see the notes after the results.", "values": {"sites": {"Sb1": {"isomer_shift_mm_per_s": -8.3, "quadrupole_coupling_mm_per_s": 0.53, "Vzz_1e21_V_per_m2": -1.21, "asymmetry": 0, "Vzz_axis": "along c"}, "Sb2": {"isomer_shift_mm_per_s": -2.59, "quadrupole_coupling_mm_per_s": 4.18, "Vzz_1e21_V_per_m2": -9.54, "asymmetry": 0, "Vzz_axis": "along c"}}, "mean_isomer_shift_mm_per_s": -5.45}, "structure": {"cell": {"a": 4.064, "c": 52.358}, "sites": [["Sb", "6c", 0, 0, 0.0562], ["Sb", "6c", 0, 0, 0.1821], ["Se", "6c", 0, 0, 0.3058], ["Br", "6c", 0, 0, 0.4256]], "relaxed_in": "r²SCAN+rVV10", "starting_structure": "a calculated one, made by putting other elements into a structure from the Materials Project or the Crystallography Open Database and relaxing it with the learned potential PET-OMat"}, "ground_state": {"method": "r²SCAN+rVV10", "program": "dft", "energy_above_hull_meV_per_atom": 53, "magnetic_order": "none"}, "notes_on_the_results": {"notes": ["By Löwdin's projections, Sb1's valence shell holds 1.97 s and 2.36 p electrons, of which the p orbital along the axis of Vzz holds 0.79 electrons, and the two across it 0.79 each on average; Sb2's valence shell holds 1.81 s and 3.13 p electrons, of which the p orbital along the axis of Vzz holds 1.15 electrons, and the two across it 0.99 each on average. These counts move charge from anions to cations, so they compare only between sites with like neighbours, and to about 0.03 electron. In our tests an imbalance of under 0.2 electron followed the gradient poorly. In a few test crystals an s electron was worth about −19 mm/s of shift, and a p electron +1.", "The remaining notes are on the crystal's structure and ground state.", "In r²SCAN+rVV10, a gap as narrow as this crystal's is often half the real one, or less."]}, "run_times": {"this_property": ["r²SCAN+rVV10 single point with electric field gradients (8 atoms, 196 k-points): 29 s on 4 vCPUs (Intel Xeon).", "r²SCAN+rVV10 single point (8 atoms, 196 k-points): 31 s on 4 vCPUs (Intel Xeon).", "Together these used 4.0 vCPU-minutes."]}}